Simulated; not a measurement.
{"material": "amorphous Mg₀.₉Ge₀.₁O₀.₆₇N₀.₂₉ on Si", "family": "amorphous insulators on silicon, germanium and other cubic channels", "design": {"channel": "Si", "host": "Mg", "guest": "Ge", "share": 0.1, "nitrogen": 0.3}, "what": "band alignment of amorphous Mg₀.₉Ge₀.₁O₀.₆₇N₀.₂₉ and Si(001), as the mean of 10 stacks", "method": "A stack is periodic, with two abrupt interfaces on Si(001), and has no native oxide, interlayer, hydrogen or fixed charge. The insulator has just enough extra anions to take the electrons of the faces' cut bonds. The insulator was melted and quenched between the faces by the learned potential PET-MAD, with every mass set to 25 u, under restraints that keep the channel whole, its back bonds free of anions, the anions apart and the film unpolarised. Then r²SCAN relaxed it for up to about eight steps at one k-point, with the channel's inner planes held, and lined up the two sides by the potentials at their atoms. The insulator's edges are medians over 6 cells of the glass alone, which PET-MAD quenched and r²SCAN relaxed. They are from PBE0 with 1/ε∞ of exact exchange, in one snapshot of PET-MAD's zero-point and 300 K vibrations. The channel's edges are HSE06's at r²SCAN's lattice, with the valence edge raised as spin–orbit coupling raises r²SCAN's. The code is our DFT code, but for the channel's lattice and spin–orbit shift and the glass's ε∞, which are VASP's. The optical permittivity is from r²SCAN in VASP.", "check_against_measurements": {"summary": "This method failed its check, against internal photoemission from one group on 12 channels and photoemission from seven groups on silicon. Between channels, a change in the insulator's conduction edge over the channel's valence edge was 0.68 eV off (root mean square), where 0.5 was allowed and predicting no change gives 0.70. A change of insulator was 0.69 eV off for electrons, against 0.64, and 0.87 for holes, against 0.92. Without silica, both were about twice as far off as predicting no change. Against internal photoemission, the conduction edges of insulators other than silica lay 0.5 eV too low on silicon, on average, and 0.5 eV too high on germanium. Barriers for holes were 0.7 eV too high on average, and Al₂O₃'s and HfO₂'s on silicon 0.9 to 2.3 eV too high. Nine of the alloy channels weren't compared, SiGe among them. The channel's gap, which the barrier for electrons subtracts, is unchecked, as are the density, the permittivity and the bonds.", "properties": {}}, "caveats": ["The potential feels no long-range field, and it sets where the ions near the interface end up, and so the interface's dipole. Melting eight pairs again in r²SCAN moved their mean barriers by up to 0.7 eV, and the standard errors leave that out.", "A stack has a gap if r²SCAN gives it over 0.3 eV at its one k-point. The others are averaged in, and the mean is unsound if they are the majority.", "By our own rule, a cell is partly crystallised if its cations' strongest Bragg peak is over half a perfect crystal's. Glassy ones have 0.15 to 0.4 of it, and some lie between.", "The hybrid's gaps of these glasses can miss those of real films by about 2 eV either way. Silica's is 9.9 eV against a measured 8.9 (Afanas'ev and Stesmans, 2000)."], "against_photoemission": "This very pair wasn't compared. In the check's MgO on Si, the insulator's conduction edge over the channel's valence edge is 0.80 eV below one group's measured value, and the barrier for holes is 0.31 eV above what follows from that group's gap of the insulator. Nitrogen moves the valence edge, and this design may miss by another amount.", "percent_of_stacks_with_a_gap": 40.0, "channel_gap_ev": 1.117, "values": {"electron_barrier_ev": null, "hole_barrier_ev": null, "insulator_gap_ev": 3.728, "density_g_cm3": 3.071, "optical_permittivity": 3.488}, "standard_errors_of_sampling": {"electron_barrier_ev": 0.2, "hole_barrier_ev": 0.206, "insulator_gap_ev": 0.082, "density_g_cm3": 0.021, "optical_permittivity": 0.023}, "standard_deviation_between_stacks_ev": 0.614, "with_the_glass_edges_from": {"r2scan": {"electron_barrier_ev": null, "hole_barrier_ev": null}, "hse06": {"electron_barrier_ev": null, "hole_barrier_ev": null}, "dielectric_dependent_pbe0_at_rest": {"electron_barrier_ev": null, "hole_barrier_ev": null}}, "partly_crystallised_but_counted_with_the_rest": {"stacks": "0 of 10", "cells_of_the_glass": "0 of 6"}, "definitions": "The barrier for holes is the channel's valence edge less the insulator's, and that for electrons is the insulator's conduction edge less the channel's. By our own rule, the glass's valence edge passes over one filled level for every 20 anions, which in oxides usually puts it 0.2 to 0.7 eV under the highest, and with nitrogen can put it further. Its conduction edge passes over up to as many empty levels that are spread over fewer than ten atoms.", "notes_on_the_results": {"why_null": "Most of this design's stacks have no gap, so charge can cross their interfaces and pin the line-up. The mean barriers are left null, as are those of each stack with no gap."}, "run_times": ["r²SCAN and HSE06 on the channel's crystal in our DFT code (8 atoms): 26 s on 16 vCPUs (Intel Xeon).", "melt, quench and vibrations of the glass with PET-MAD, 6 runs (135 atoms): 2,316 to 2,453 s each on 4 vCPUs (AMD EPYC).", "r²SCAN relaxation of the glass in our DFT code, 6 runs (135 atoms): 157 to 928 s each on 16 vCPUs (Intel Xeon).", "levels of the glass in our DFT code, once with HSE06 and twice with dielectric-dependent PBE0, 6 runs (135 atoms): 361 to 932 s each on 16 vCPUs (AMD EPYC, Intel Xeon).", "melt and quench of the insulator on the channel with PET-MAD, 10 runs (253 atoms): 505 to 1,545 s each on 16 vCPUs (AMD EPYC, Intel Xeon).", "r²SCAN relaxation of the stack in our DFT code, 10 runs (253 atoms): 168 to 289 s each on 16 vCPUs (AMD EPYC, Intel Xeon)."]}